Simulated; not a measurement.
{"formula": "MgCrSi2O6", "space_group": "Pbca", "property": "band gap", "method": {"name": "HSE06, without phonons or spin–orbit coupling", "program": "dft", "known_error": "In our tests on 44 magnetic insulators of 3d metals, HSE06 missed the measured gap, mostly an edge of absorption, by 0.7 eV on average, and was usually too wide."}, "notes": ["Excitations within a partly filled d shell can absorb light far below this gap.", "The remaining notes are on the crystal's structure and ground state.", "r²SCAN+U can choose the wrong magnetic order, or give one to a crystal that really has none."], "caution": "The crystal's structure or ground state is in some doubt; see the notes after the results.", "values": {"band_gap_eV": 3.84, "gap_type": "direct", "valence_top_at": "Γ", "conduction_bottom_at": "Γ", "least_direct_gap_eV": 3.84, "sizes_of_the_largest_moments_within_atomic_spheres_μB": {"Cr": 3.15}}, "structure": {"cell": {"a": 5.284, "b": 18.357, "c": 8.949}, "sites": [["Mg", "8c", 0.1086, 0.1256, 0.1538], ["Cr", "8c", 0.1181, 0.1241, 0.5177], ["Si", "8c", 0.0766, 0.7263, 0.6638], ["Si", "8c", 0.2291, 0.0228, 0.8391], ["O", "8c", 0.0712, 0.6866, 0.172], ["O", "8c", 0.0691, 0.6882, 0.5028], ["O", "8c", 0.0513, 0.549, 0.7197], ["O", "8c", 0.1469, 0.1937, 0.7252], ["O", "8c", 0.2073, 0.5647, 0.9922], ["O", "8c", 0.2259, 0.5658, 0.3412]], "relaxed_in": "r²SCAN+U (U = 1 eV on Cr)", "starting_structure": "a calculated one from the Materials Project"}, "ground_state": {"method": "r²SCAN+U", "program": "dft", "energy_above_hull_meV_per_atom": 38, "band_gap_eV": 2.29, "magnetic_order": "antiferromagnetic"}, "notes_on_the_results": {"notes": ["The remaining notes are on the crystal's structure and ground state.", "The lowest calculated mixture of competing phases rests on the fitted energy of Cr, with which that metal's compounds are usually off by 0.1 eV for each of its atoms, and seldom by over 0.3. Alloys and other metal-rich compounds of Cr are left out in r²SCAN+U, and one of them might lower the mixture."]}, "run_times": {"this_property": ["HSE06 single point with band energies (80 atoms, 6 k-points, bands at 8 k-points, spin-polarised): 4.2 min on 32 vCPUs (Intel Xeon)."]}}